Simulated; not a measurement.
{"step": "Ni(cyclo[CCHCHCHCH])(NO)* → Ni(NO)* + cyclo[CCHCHCHCH]*", "face": "δ-Ni₂Si(100)", "about": "Part of a network of reactions for the thermal atomic layer deposition of Ni2Si on itself. The slab was cut from the crystal at rev-vdW-DF2's lattice (a = 5.016, b = 3.715, c = 7.040 Å), and is 6.9 Å thick, with its lowest 44% of atoms held and Ni outermost. In rev-vdW-DF2 it had the lowest surface energy, by only 1 to 3%, of 57 endings of 9 low-index faces that aren't polar, each in its smallest cell, at chemical potentials midway between those of the film's equilibria with its two neighbouring solids. In rev-vdW-DF2's tests of this slab with Cl, CO and an adatom, a finer k-mesh than the energies' moved an energy of adsorption by up to 0.007 eV (0.5%), a wider cell (where the site was the same) by 0.009 eV (0.7%), and more held layers by 0.07 eV (5.0%), where the percentages are of those energies' mean size. The film is taken to be this form of the crystal, though it may grow in another, or be amorphous.", "method": "Plane-wave PAW DFT in our DFT code. rev-vdW-DF2 made the structures and vibrations, from starts that learned potentials proposed, and r²SCAN+rVV10, optB88-vdW and RPBE are single points on those structures. optB88-vdW is close kin to rev-vdW-DF2, so their agreement shows little, and RPBE has no dispersion, so it binds large fragments too weakly. A star marks what is adsorbed. Each fragment is alone in its cell on a clean face, where a film that grows is crowded and rough. Energies are electronic, with no zero-point energy unless they say so. The slab is Ni48Si24, with its lowest 32 atoms held, in a cell of 1.05 nm² by 22.5 Å, with a dipole correction. Its k-mesh is 2×2 shifted for structures and 3×3 for energies, which are extrapolated from a Gaussian smearing of 0.2 eV. Each energy had a search for lower electronic states. rev-vdW-DF2's also tested for a magnet, and the other methods have spin only where it found one. Wavenumbers are with the slab held still, so by the reduced mass the stretch of a bond to one of its atoms is too low, by up to about half where that atom is much the lighter. Reactants and products are each at their lowest found, and apart, from runs that aren't among those timed here. Atoms count as bonded within 1.22 times the sum of their covalent radii plus 0.1 Å, and hollows of different stacking aren't told apart.", "search": "The learned potential PET-MAD began 32 scans, and refined the lowest, which it also tried at 24 other places. Another learned potential climbed from 32 copies of the lowest tops. DFT tried 4 of the lowest paths, and a lower one may exist. Moves between sites and conformers are taken to be faster than the step. One calculator jumped between all these structures, which is the likely cause of any warning on its trajectory's energy.", "known_errors": ["Against 15 barriers of small molecules on Ru, Rh, Ir and NiAl, derived from measurements (three are those of functionals that match molecular beams, one of them RPBE), the mean absolute error was 0.41 eV (46% of the mean size) in rev-vdW-DF2, 0.50 (55%) in r²SCAN+rVV10, 0.35 (39%) in optB88-vdW and 0.16 (18%) in RPBE. On average rev-vdW-DF2 put the 7 from the gas 0.56 eV (77%) too low, the 5 splittings on the surface 0.29 eV (31%) too low and the 3 recombinations 0.28 eV (22%) too high. In rev-vdW-DF2, 29 differences between them of over 0.2 eV (0.87 on average) were 58% off, and 86% had the right sign. So rev-vdW-DF2 missed our pass mark (0.2 eV and 25%, with differences under 50% off and 85% right in sign). RPBE met it. Trends between faces are barely tested. No measured case had a halogen, a precursor or a large ligand, or was on Mo or a silicide.", "In all 26 whole reactions that were checked against tabulated enthalpies (of metal halides, carbonyls and RuO₄), all four methods put the way from the gaseous precursor to the film too far uphill, by a mean 1.6 to 1.9 eV a molecule (47% to 57% of the mean size). Their spread doesn't show this error, and how it's shared among the steps is unknown.", "A random 162 steps were searched again on PET-MAD alone, about three times as hard and from another seed. In rev-vdW-DF2 its top was over 0.1 eV lower (about 14% of a typical barrier) in 24, and that much higher in 11. Only 10 of the lower ones were converged saddles that lead to the products, and those were at most 0.5 eV lower.", "As a test of the program alone, VASP made r²SCAN+rVV10 single points on the same structures for 1099 steps of smaller fragments without spin. Its barriers differed from our DFT code's by a mean 0.004 eV (0.6% of their mean size), and by at most 0.03."], "outcome": "The top is a saddle that was converged on DFT's forces, with a negative curvature along its mode. DFT relaxations from its two sides gave the structures before and after it. Those could stop at 0.05 eV/Å, so either may be a shelf and no true minimum.", "top_above_the_reactants_eV": {"rev-vdW-DF2": 0.6, "r²SCAN+rVV10": 0.57, "optB88-vdW": 0.65, "RPBE": 0.57, "range": "0.08 eV, 13% of their mean size (0.08 eV without RPBE)"}, "reaction_energy_eV": {"rev-vdW-DF2": 0.06, "r²SCAN+rVV10": -0.05, "optB88-vdW": 0.09, "RPBE": -0.16, "range": "0.25 eV, of values near zero (0.14 eV without RPBE)", "signs": "differ"}, "rates": {"about": "By transition-state theory, at kT/h over the highest in free energy of the top and the two sides, with no tunnelling, diffusion or count of equivalent paths. Where two fragments meet, a constant is per site, and is to be multiplied by both coverages. The adsorbate's atoms vibrate harmonically on a rigid slab, with imaginary modes and those under 50 cm⁻¹ raised to that, which understates the entropy of what is loosely bound.", "°C": [200, 300, 400], "forward": {"rev-vdW-DF2_zero_point_change_to_the_top_eV": -0.03, "rev-vdW-DF2_prefactor_over_the_top_at_300_°C_per_s": "6.7e+12", "log10_rate_constant_per_s": {"rev-vdW-DF2": [6.7, 7.8, 8.6], "r²SCAN+rVV10": [7.1, 8.1, 8.8], "optB88-vdW": [6.2, 7.4, 8.2], "RPBE": [7.0, 8.0, 8.8], "range": [0.9, 0.7, 0.6], "range_without_RPBE": [0.9, 0.7, 0.6]}}, "backward": {"rev-vdW-DF2_zero_point_change_to_the_top_eV": -0.1, "rev-vdW-DF2_prefactor_over_the_top_at_300_°C_per_s": "2.6e+12", "log10_rate_constant_per_s": {"rev-vdW-DF2": [7.6, 8.5, 9.1], "r²SCAN+rVV10": [6.9, 7.9, 8.6], "optB88-vdW": [7.5, 8.4, 9.0], "RPBE": [5.6, 6.8, 7.7], "range": [2.0, 1.7, 1.4], "range_without_RPBE": [0.7, 0.6, 0.5]}}}, "in_rev-vdW-DF2": {"apart": {"Ni(cyclo[CCHCHCHCH])(NO)*": "Ni to 3 Ni and 1 Si; C to 1 Ni (×5); N to 1 Ni", "Ni(NO)*": "Ni to 4 Ni and 3 Si", "cyclo[CCHCHCHCH]*": "C to 2 Ni; C to 1 Ni (×4)"}, "along_the_path": {"before": {"eV_against_the_top_on_the_structures_mesh": -0.57, "parting_Ni1–C2_Å": 1.93, "bonded": "Ni to 4 Ni and 2 Si; C to 1 Ni (×5); N to 1 Ni"}, "top": {"eV_against_the_top_on_the_structures_mesh": 0.0, "parting_Ni1–C2_Å": 2.66, "bonded": "Ni to 4 Ni and 2 Si; C to 1 Ni (×3); C to 2 Ni; N to 1 Ni"}, "after": {"eV_against_the_top_on_the_structures_mesh": -0.19, "parting_Ni1–C2_Å": 3.64, "bonded": "Ni to 2 Ni and 2 Si; C to 2 Ni and 1 Si (×2); C to 1 Ni (×2); N to 1 Ni"}}, "at_the_top": {"bonds_to_the_slab_Å": {"Ni1–Si(s)": [2.22, 2.51], "Ni1–Ni(s)": [2.54, 2.65, 2.72, 2.75], "C2–Ni(s)": [1.93], "C3–Ni(s)": [2.08], "C7–Ni(s)": [2.07], "C9–Ni(s)": [2.2, 2.31], "N11–Ni(s)": [1.84]}, "own_bonds_Å": {"C2–C3": 1.46, "C3–C5": 1.42, "C5–C7": 1.44, "C2–C9": 1.5, "C7–C9": 1.45, "Ni1–N11": 1.87, "N11–O12": 1.2}, "bader_charge_e": -0.84, "bader_charges_e": {"Ni1": 0.21, "C2": -0.31, "C3": -0.14, "C5": -0.06, "C7": -0.13, "C9": -0.21, "N11": -0.06, "O12": -0.38}, "work_function_eV": {"clean": 4.95, "with_it": 4.64}, "d_band_centre_of_the_bonded_atoms_when_clean_eV": -1.55, "largest_move_of_a_slab_atom_Å": 0.51, "wavenumbers_cm-1": "111i 38 72 85 124 161 196 212 220 280 283 350 357 412 555 560 679 707 728 779 799 843 934 978 1017 1047 1072 1175 1261 1336 1356 1547 2834 3061 3079 3116", "structure_Å": "Ni1 0.00 0.00 0.61; C2 -2.01 -1.64 1.22; C3 -3.23 -2.00 1.94; H4 -3.97 -1.28 2.31; C5 -3.18 -3.37 2.29; H6 -3.96 -3.90 2.85; C7 -1.90 -3.91 1.97; H8 -1.45 -4.74 2.53; C9 -1.14 -2.86 1.31; H10 -0.05 -2.75 1.51; N11 0.40 1.54 1.59; O12 0.48 1.59 2.79; Ni(s) -0.47 -0.99 -1.88; Ni(s) 1.23 0.82 -1.45; Si(s) 1.72 -1.35 -0.62; Si(s) -1.10 1.25 -0.86; Ni(s) -2.43 -0.51 -0.29; Ni(s) 0.53 2.66 0.14; Ni(s) -4.15 -2.38 0.11; Ni(s) -1.69 -4.73 0.07; Ni(s) 0.12 -3.03 -0.48"}}, "doubts": ["Some of these results are doubtful; see the notes after them."], "notes_on_the_results": {"doubts": ["Ni(cyclo[CCHCHCHCH])(NO)* has a ring that lies on the slab, and holds its Ni by only one carbon, so it's well on the way to splitting."]}, "run_times": ["a search for a fragment's poses with the learned potential PET-MAD (84 atoms): 1,153 s on 16 vCPUs (AMD EPYC).", "a search for a step's saddles with the learned potential PET-MAD (84 atoms): 1,162 s on 16 vCPUs (Intel Xeon).", "rev-vdW-DF2 search for a saddle and its ends in our DFT code, with the learned potential PET-MAD choosing the steps, 2 runs (84 atoms): 371 to 1,830 s each on 16 vCPUs (AMD EPYC, Intel Xeon).", "rev-vdW-DF2 relaxation of a slab in our DFT code (72 atoms): 23 s on 16 vCPUs (AMD EPYC).", "rev-vdW-DF2 single point on a slab in our DFT code, with a search for lower electronic states, 3 runs (72 to 84 atoms): 21 to 715 s each on 16 vCPUs (AMD EPYC, Intel Xeon).", "r²SCAN+rVV10 single point on a slab in our DFT code, with a search for lower electronic states, 2 runs (72 to 84 atoms): 89 to 125 s each on 16 vCPUs (AMD EPYC).", "optB88-vdW single point on a slab in our DFT code, with a search for lower electronic states, 2 runs (72 to 84 atoms): 32 to 61 s each on 16 vCPUs (AMD EPYC).", "RPBE single point on a slab in our DFT code, with a search for lower electronic states, 2 runs (72 to 84 atoms): 26 to 34 s each on 16 vCPUs (AMD EPYC).", "searches for saddles and their ends with a learned potential, and not DFT (84 atoms): 46 s on one shared H100.", "rev-vdW-DF2 force constants of an adsorbate by finite differences in our DFT code, 2 runs (84 atoms): 413 to 431 s each on 16 vCPUs (AMD EPYC)."]}